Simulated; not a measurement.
{"formula": "Cr5Si3", "space_group": "I4/mcm", "property": "phonon-limited electrical resistivity", "method": {"name": "An attempt at harmonic phonons and their coupling to each spin's electrons by linear response in PBEsol, without spin–orbit coupling", "program": "dft", "known_error": "It leaves out magnons and disorder of the spins, and in our tests it gave 0.24 to 0.79 times the measured resistivities of seven magnets that are ordered at 300 K, and Fe's current a polarisation of 21%, against 77% measured in a film (arXiv:2412.20531)."}, "notes": ["It's in PBEsol since the DFT code's linear response in r²SCAN doesn't take magnets.", "The remaining notes are on the crystal's structure and ground state.", "A real form can lie above another if it is made at high pressure or temperature. DFT can also misrank two forms, as r²SCAN puts rutile above anatase, and hcp Co above bcc.", "r²SCAN puts the magnetic metals Cr, Fe and Co too low in energy beside many of their compounds, so one that has been made can seem unstable, most of all where that element is among its competing phases.", "r²SCAN can give a metal moments that are too large, or that the real one lacks, and can choose the wrong order."], "caution": "The crystal's structure or ground state is in some doubt; see the notes after the results.", "values": {"resistivity_300K_microohm_cm": null}, "structure": {"cell": {"a": 9.172, "c": 4.637}, "sites": [["Cr", "4b", 0, 0.5, 0.25], ["Cr", "16k", 0.078, 0.2262, 0], ["Si", "4a", 0, 0, 0.25], ["Si", "8h", 0.1647, 0.6647, 0]], "relaxed_in": "r²SCAN", "starting_structure": "a measured one from the Crystallography Open Database"}, "ground_state": {"method": "r²SCAN", "program": "dft", "energy_above_hull_meV_per_atom": 26, "magnetic_order": "antiferromagnetic"}, "notes_on_the_results": {"notes": ["No value is given. PBEsol loses its moments, so the response would be of another state than the ground state's. Either state may be the real one.", "The remaining notes are on the crystal's structure and ground state.", "The crystal lies 26 meV per atom above another structure of this formula, one built by analogy with a form of Mn₅Si₃, in space group P6_3/mcm.", "In its magnetic order, a distortion strains the crystal by up to 0.6% and shifts atoms by up to 0.04 Å, which is averaged out in the structure that is given."]}, "run_times": {"this_property": ["PBEsol single point, 2 runs (16 atoms): 14 s (45 k-points, spin-polarised) and 26 s (648 k-points) on 4 vCPUs (AMD EPYC).", "PBEsol single point (16 atoms, 648 k-points, spin-polarised): 28 s on 16 vCPUs (AMD EPYC).", "PBEsol relaxation (16 atoms, 192 k-points, spin-polarised, 7 steps): 29 s on 16 vCPUs (AMD EPYC).", "Together these used 18 vCPU-minutes."]}}